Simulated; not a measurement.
{"formula": "CsRbCl2F2", "space_group": "I4mm", "property": "spin–orbit splittings at the band edges", "method": {"name": "r²SCAN with spin–orbit coupling", "program": "dft", "known_error": "In our tests on 11 semiconductors with no atom heavier than tellurium, r²SCAN's split-off energies were typically 5% under the measured ones (in Carrier and Wei, arXiv:cond-mat/0403409), while its gaps are usually too narrow, and its spin splittings have had only one test against measurement (Sakano et al., arXiv:1205.3005)."}, "notes": ["The bands, and so the gap, were made self-consistent with spin–orbit coupling, with no atom moved.", "Coordinates of k are in the reciprocal axes of the conventional cell.", "The remaining notes are on the crystal's structure and ground state.", "The gap of a halide in r²SCAN is typically 25 to 35% too narrow, by our tests."], "values": {"r²SCAN_gap_without_the_coupling_eV": 3.44, "r²SCAN_gap_with_the_coupling_eV": 3.4, "valence_top_at": "near k = (0.5, 0.5, 0.42)", "conduction_bottom_at": "zone-boundary point k = (0, 0, 1)", "valence_spin_splitting_meV": 0, "valence_spin_splitting_coefficient_α_eV_Å": "under 0.05", "conduction_spin_splitting_meV": 0, "conduction_spin_splitting_coefficient_α_eV_Å": "under 0.05"}, "structure": {"cell": {"a": 4.124, "c": 18.983}, "sites": [["Cs", "2a", 0, 0, 0], ["Rb", "2a", 0, 0, 0.333], ["Cl", "2a", 0, 0, 0.6133], ["Cl", "2a", 0, 0, 0.7239], ["F", "2a", 0, 0, 0.4758], ["F", "2a", 0, 0, 0.8436]], "relaxed_in": "r²SCAN", "starting_structure": "a calculated one from the Open Quantum Materials Database"}, "ground_state": {"method": "r²SCAN", "program": "dft", "energy_above_hull_meV_per_atom": 8, "magnetic_order": "none"}, "notes_on_the_results": {"notes": ["Without the coupling, neither edge is a threefold level that lies clear of the other bands, so no split-off energy is given.", "Spins at the valence edge: the band's two branches lie within 1 meV of each other. Near the zone-boundary point k = (0.5, 0.5, 0) they have no splitting that is linear in k, or one with a coefficient under 0.05 eV Å. The fit gives about 0.029, which is too small to be resolved here.", "Spins at the conduction edge: the band's two branches lie within 1 meV of each other. Near the zone-boundary point k = (0, 0, 1) they have no splitting that is linear in k, or one with a coefficient under 0.05 eV Å. The fit gives about 0.006, which is too small to be resolved here."]}, "run_times": {"this_property": ["r²SCAN+SOC single point with band energies (6 atoms, 64 k-points, with a search for the band edges over many further k-points): 13 s on 16 vCPUs (Intel Xeon)."]}}